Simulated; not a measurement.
{"formula": "CuNbS3", "space_group": "Pnma", "property": "point defect", "of": {"defect": "interstitial Cu"}, "method": {"name": "r²SCAN supercell at one k-point, searched from several starting structures in PBEsol, corrected for its size, and set against HSE06's band edges", "program": "VASP 6.6.1, with our DFT code for the band edges and the permittivity, and pydefect 0.10.1 for the correction"}, "notes": ["Charges from +3 to −1 were calculated, in a supercell of 60 atoms whose images lie 9.5 Å apart. There, at one mean-value k-point, away from Γ, VASP relaxed nine defect structures with PBEsol, and then, with r²SCAN, the best at each charge that the defect held. A relaxation stops, often at its first step in the second functional, once it is predicted to gain under 4 meV more in the first or 8 meV in the second, and that gain is counted. One that runs out of steps may have up to 50 meV left. The size correction (after Kumagai and Oba) uses a static permittivity of 9 to 55 by axis, from our DFT code's perturbation theory with r²SCAN. That functional gives this crystal a direct gap of only 0.54 eV, so the permittivity is a rough one, from a coarse k-mesh that avoids the points of high symmetry.", "Where Cu has a partly filled d or f shell, its levels are less sure, since r²SCAN misplaces such a shell.", "Only its likeliest places were calculated, so a lower one may have been missed. Only the nearest neighbours are listed, so longer bonds may be left out.", "The remaining notes are on the crystal's structure and ground state.", "r²SCAN puts Cu's and Ag's filled d levels too high, so such a compound's gap is typically 0.6 to 1.1 eV too narrow, and can close."], "values": {"host_band_gap_eV": 1.01, "stable_charges": [1, 0], "transition_levels": [{"charges": "+1/0", "above_valence_band_eV": 0.96, "below_conduction_band_eV": 0.06, "kind": "shallow donor"}], "formation_energy_with_fermi_level_at_valence_band_top_eV": {"+1": 0.0, "0": 0.95}, "formation_energy_with_fermi_level_in_mid_gap_eV": 0.5, "growth_for_these_energies": {"favours_the_defect": "most", "chemical_potentials_from_elements_at_0_K_eV": {"Cu": -0.47}, "in_equilibrium_with": ["solid CuNb₄S₈ from our own calculations", "solid Cu₃NbS₄ from the Materials Project"]}, "opposite_growth": {"chemical_potentials_from_elements_at_0_K_eV": {"Cu": -0.69}, "in_equilibrium_with": ["solid NbS₃ from the Materials Project"], "adds_to_formation_energy_eV": 0.23}}, "structure": {"cell": {"a": 9.542, "b": 3.512, "c": 11.926}, "sites": [["Cu", "4c", 0.2287, 0.25, 0.2132], ["Nb", "4c", 0.3944, 0.25, 0.8657], ["S", "4c", 0.277, 0.25, 0.3988], ["S", "4c", 0.4182, 0.25, 0.0986], ["S", "4c", 0.4157, 0.25, 0.6748]], "relaxed_in": "r²SCAN", "starting_structure": "a calculated one from the Open Quantum Materials Database"}, "ground_state": {"method": "r²SCAN", "program": "our DFT code", "energy_above_hull_meV_per_atom": 0, "magnetic_order": "none"}, "notes_on_the_results": {"notes": ["Aligned by the mean electrostatic potential, HSE06's valence-band top lies 0.43 eV below r²SCAN's, and its conduction-band bottom 0.09 eV above r²SCAN's, whose gap is 0.50 eV with the supercell's settings. Unless it is said below, a deep level stays put while those edges move, so its depth changes by that edge's shift.", "The level (+1/0) is shallow: no deeper state of its electron was found by a search that began in PBEsol, and a hydrogen-like model with a calculated band mass of 1.4 free-electron masses binds it by roughly 0.057 eV.", "At a charge of +1, it has 5 S at 2.36 to 2.60 Å and 1 Cu at 2.43 Å.", "From its element at 0 K, whatever else that would form, it costs 0.47 eV less."], "on_the_method": {"known_error": "This sort of defect wasn't checked systematically, but donors' levels deeper than 0.1 eV were 0.4 eV from measured ones on average, and anion vacancies' 0.6 eV; formation energies were 0.5 eV off for Schottky and Frenkel pairs, nearly all in halides, and a like calculation of neutral oxygen vacancies was 0.8 eV off."}}, "run_times": {"this_property": ["Our DFT code, r²SCAN single point (20 atoms, 24 k-points): 18 s on 4 vCPUs (Intel Xeon).", "Our DFT code, HSE06 single point with band energies (20 atoms, 48 k-points, bands at 3 k-points): 2.5 min on 32 vCPUs (Intel Xeon).", "Our DFT code, r²SCAN single point with band energies (20 atoms, 48 k-points, bands at 4 k-points): 21 s on 4 vCPUs (Intel Xeon).", "Our DFT code, r²SCAN DFPT permittivity and Born charges with their ground state (20 atoms, 24 k-points): 5.8 min on 16 vCPUs (Intel Xeon).", "Our DFT code, r²SCAN DFPT Γ-point phonons with their ground state (20 atoms, 24 k-points): 45 min on 16 vCPUs (Intel Xeon).", "pydefect, finite-size charge corrections, 10 runs: 2 s each on 4 vCPUs, summing to 20 s.", "Its runs, timed or not, include those on the perfect crystal, and any on an element, but not those behind its hull of competing phases."]}}